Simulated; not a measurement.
{"formula": "Ni21InB20", "space_group": "Pm-3m", "property": "plasma frequency and Fermi velocity", "method": {"name": "r²SCAN", "program": "The DFT code and BoltzTraP2 26.3.1", "known_error": "In our tests on 28 metals, its plasma frequencies missed the measured ones by 13% in the median and were mostly too high, most of all in the magnets Fe and FeSn, at 1.7 and 2.6 times the measured."}, "notes": ["BoltzTraP2 interpolated the bands from 385 irreducible k-points. The sums over the Fermi surface are at 300 K, without spin–orbit coupling. The plasma frequency is Drude's, unscreened. All electrons are taken to have one mean free path λ, which isn't calculated. Correlations that make electrons heavier are left out."], "structure": {"cell": {"a": 7.114}, "sites": [["Ni", "3c", 0, 0.5, 0.5], ["Ni", "6e", 0.2677, 0, 0], ["Ni", "12j", 0.5, 0.2102, 0.2102], ["In", "1b", 0.5, 0.5, 0.5], ["B", "8g", 0.2072, 0.2072, 0.2072], ["B", "12i", 0, 0.3017, 0.3017]], "relaxed_in": "r²SCAN", "starting_structure": "a measured one from the Crystallography Open Database"}, "values": {"plasma_frequency_eV": 2.48, "rms_fermi_velocity_1e5_m_per_s": 2.2, "resistivity_times_mean_free_path_1e-16_ohm_m2": 18.7}, "ground_state": {"method": "r²SCAN", "program": "dft", "energy_above_hull_meV_per_atom": 5, "magnetic_order": "none"}, "notes_on_the_results": {"notes": ["On their own k-mesh, these sums have 0.42 states per eV and atom at the Fermi level."]}, "run_times": {"this_property": ["r²SCAN single point with band energies, 9 runs (42 atoms, 128 k-points): from 9 s (bands at 19 k-points) to 1.9 min (bands at 385 k-points) on 16 vCPUs (AMD EPYC), summing to 9.8 min.", "BoltzTraP2, band interpolation and Boltzmann transport, 5 runs (42 atoms, 11 bands): from 3 s (19 irreducible k-points) to 9 s (385 irreducible k-points) on 4 vCPUs (Intel Xeon), summing to 22 s.", "Together these used 2.6 vCPU-hours."]}}